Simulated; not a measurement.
{"material": "amorphous Sn₅₆Zn₄₄ oxide", "nominal_atomic_percent": {"O": 60.94, "Sn": 21.88, "Zn": 17.19}, "how_its_cells_were_made": "The learned potential PET-MAD-S 1.6 cooled 6 melts of about 100 atoms (starting temperature 3200 to 3600 K) at 70 to 80 K/ps, with its pressure corrected to DFT's, to 45% of their starting temperature, and then to 300 K in a few ps. VASP, in r²SCAN+rVV10 without spin, then relaxed each glass's atoms and volume at 0 K. Springs kept the hot anions from pairing. So fast a quench leaves more disorder than a real glass has, and the composition may really crystallise or unmix.", "cells": 6, "density": {"method": "The volume that VASP's r²SCAN+rVV10 gave after the learned potential's quench.", "known_error": "It was 4% from the measured density (root mean square) in 45 oxide glasses and dense films.", "g_per_cm3": 6.34}, "thermal_conductivity": {"method": "Calculated by the harmonic theory of Allen and Feldman, in r²SCAN+rVV10 without spin, by our plane-wave PAW DFT code. That relaxed each cell's atoms again at its volume, to 0.003 eV/Å, and found its force constants by perturbation theory, at 500 eV and Γ. They were interpolated to 4×4×4 wavevectors, with the long-ranged forces of the Born charges. A mode's diffusivity sums its couplings to the others by the heat flux, and we gave that sum's delta function a Gaussian's standard deviation of 1 meV, which is four spacings of the lower half of the modes. The modes have Bose–Einstein statistics, and the structure is frozen at every temperature. Anharmonicity, the long free paths of sound waves, any electrons' heat and a film's interfaces are left out.", "known_error": "It usually reads low, and it failed its check on films. For about 55 bulk oxide glasses at room temperature, it gave a median 0.8 of the measured value, and 0.65 to 1.1 for eight in ten. About a quarter of those were measured as diffusivities, which we multiplied by our own heat capacities. For 19 oxide and nitride films the median was 0.8 too, but that range was 0.5 to 1.6, and it predicted the changes between one laboratory's films no better than assuming none. In–Zn and In–Ga–Zn oxides read 0.45 to 0.75, and no oxide of Hf or Zr could be checked. Other temperatures are nearly unchecked, and the cold values can be much lower still, as Si₃N₄'s was at 100 K.", "numerical_tests": "In tests on three to fourteen oxide cells each, other k-points, a higher cutoff or HSE06 moved the value at 300 K by under 2%. Twice the atoms moved Al₂O₃'s by 2%, and SiO₂'s by −1 ± 8%. VASP's force constants, with our own sum, agreed within 3% in two cells.", "cautions": ["Some of these results are doubtful; see the notes after them."], "at_300_k_w_per_m_k": 0.825, "its_standard_error_over_the_cells": 0.009, "by_cell_at_300_k_w_per_m_k": {"1": 0.838, "2": 0.829, "3": 0.815, "4": 0.859, "5": 0.795, "6": 0.814}, "thermal_diffusivity_at_300_k_mm2_per_s": 0.317, "by_temperature_w_per_m_k": {"100 K": 0.455, "150 K": 0.603, "200 K": 0.705, "250 K": 0.776, "300 K": 0.825, "400 K": 0.885, "500 K": 0.918, "600 K": 0.937}, "notes_on_the_results": {"cautions": ["In cells 2 and 6, the Bragg reflections are near or over our limit for a glass, so there may be some crystalline order.", "In cell 6, some interpolated modes away from Γ are imaginary, and are left out."]}}, "minimum_thermal_conductivity": {"method": "Cahill and Pohl's formula, for comparison, with the speeds of sound from Voigt's averages of VASP's r²SCAN+rVV10 elastic constants. For those a learned potential proposed how the ions follow a strain.", "known_error": "For about 75 oxides and nitrides, the value at 300 K was a median 1.0 times the measured one, and 0.7 to 1.6 for eight in ten. Such cells' Young's moduli average about a fifth under the measured ones, so the speeds are probably a tenth low.", "longitudinal_and_transverse_speeds_km_per_s": [5.36, 2.72], "at_300_k_w_per_m_k": 0.99, "at_high_temperature_w_per_m_k": 1.1}, "thermodynamics": {"method": "Our harmonic sums over the same r²SCAN+rVV10 modes of our DFT code, at constant volume.", "known_error": "They weren't checked against measurements. They leave out anharmonicity, expansion, the glass transition and the configurational entropy.", "heat_capacity_j_per_g_k": {"100 K": 0.179, "150 K": 0.263, "200 K": 0.328, "250 K": 0.375, "300 K": 0.41, "400 K": 0.454, "500 K": 0.478, "600 K": 0.493}, "vibrational_entropy_at_300_k_j_per_k_and_mole_of_atoms": 21.0, "zero_point_energy_mev_per_atom": 64.8}, "vibrations": {"method": "Our sums over the same harmonic r²SCAN+rVV10 modes and Allen–Feldman diffusivities of our DFT code, with the cells pooled. A participation ratio is 1 where all atoms share a mode's energy equally.", "known_error": "They weren't checked against measurements. In four cells of various glasses, VASP's wavenumbers agreed within about 5 cm⁻¹ (root mean square). So small a cell describes the lowest band poorly, and overstates a localised mode's participation ratio.", "columns": ["per cent of the modes", "their mean diffusivity in mm²/s", "per cent of the conductivity at 300 K", "their mean participation ratio at Γ", "per cent of the infrared intensity at Γ, by the Born charges of every cell"], "by_wavenumber_per_cm": {"0 to 50": [1.5, 0.959, 5.8, 0.13, 0.2], "50 to 100": [8.5, 0.469, 16.0, 0.27, 1.2], "100 to 150": [11.6, 0.405, 18.6, 0.32, 2.1], "150 to 200": [9.8, 0.383, 14.5, 0.38, 4.4], "200 to 250": [9.0, 0.326, 10.9, 0.39, 5.9], "250 to 300": [8.1, 0.24, 6.9, 0.38, 7.6], "300 to 350": [6.2, 0.201, 4.1, 0.32, 8.6], "350 to 400": [5.7, 0.201, 3.6, 0.26, 12.2], "400 to 450": [5.9, 0.232, 4.0, 0.24, 14.2], "450 to 500": [6.5, 0.256, 4.5, 0.26, 13.6], "500 to 550": [6.2, 0.249, 3.8, 0.26, 9.4], "550 to 600": [6.0, 0.219, 2.9, 0.23, 7.3], "600 to 650": [5.3, 0.21, 2.2, 0.2, 5.2], "650 to 700": [4.9, 0.17, 1.5, 0.16, 4.5], "700 to 750": [3.5, 0.093, 0.5, 0.09, 2.4], "750 to 800": [1.2, 0.036, 0.1, 0.04, 0.9], "800 to 850": [0.3, 0.005, 0.0, 0.02, 0.3]}}, "dielectric_response": {"method": "Perturbation theory in r²SCAN+rVV10 by our DFT code, on a shifted 2×2×2 mesh, with the ions' part from the harmonic modes at Γ. One soft mode can dominate that part in a cell, so these are medians over every cell.", "known_error": "These weren't themselves checked against measurements. In 356 oxide cells both constants were a median 2% above those of a method in VASP, whose static constant erred by about 25% against measured oxides. That one was 1.6 to 1.8 times too high for five of nine films with much La or Zr, and only 0.4 to 0.6 of the four highest measured constants, those of Nb₂O₅, SrTa₂O₆, LaLuO₃ and a bismuth borate.", "electronic_dielectric_constant": 4.31, "static_dielectric_constant": 15.7, "mean_born_charges_e": {"O": -2.08, "Sn": 4.04, "Zn": 2.22}}, "run_times": ["r²SCAN+rVV10 relaxation, perturbation theory with a field and Allen–Feldman sums in our DFT code, 6 runs (100 to 102 atoms): 567 to 784 s each on 16 vCPUs (AMD EPYC)."]}